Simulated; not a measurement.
{"formula": "LaBi3", "space_group": "Pm-3m", "property": "electric field gradients and quadrupole couplings", "method": {"name": "r²SCAN+rVV10", "program": "dft", "known_error": "In our tests on 74 crystals, 83 quadrupole couplings of various elements lay typically 10% from the measured ones, and within 25% four times in five, though small ones can be far off."}, "notes": ["The gradients are for atoms at rest. Vzz is the tensor's principal value of largest size. A coupling is the size of eQVzz/h, for the isotope's tabulated quadrupole moment Q (Stone, IAEA, INDC(NDS)-0833, 2021, and for Bi arXiv:2503.19488). The gradients are calculated with harder PAW data than usual, which can change the gradients at elements other than Bi by about a tenth.", "Spin–orbit coupling is left out, which can move the gradients at and beside Bi. In our tests it moved some heavy elements' by next to nothing, and Bi's in Bi₂Se₃ by over half."], "values": {"sites": {"La": {"Vzz_1e21_V_per_m2": 0.0}, "Bi": {"Vzz_1e21_V_per_m2": 67.0, "asymmetry": 0.0, "Vzz_axis": "along ⟨100⟩", "isotope": "209Bi", "quadrupole_coupling_size_MHz": 684, "highest_NQR_line_MHz": 114}}}, "structure": {"cell": {"a": 4.976}, "sites": [["La", "1a", 0, 0, 0], ["Bi", "3c", 0, 0.5, 0.5]], "relaxed_in": "r²SCAN+rVV10", "starting_structure": "a calculated one from the Materials Project"}, "ground_state": {"method": "r²SCAN+rVV10", "program": "dft", "energy_above_hull_meV_per_atom": 28, "magnetic_order": "none"}, "notes_on_the_results": {"notes": ["Among the atoms of Bi, Vzz lies along 3 different directions.", "By Löwdin's projections, Bi's p orbital along the axis of Vzz holds 0.92 electrons, and the two across it 1.16 each on average. These counts move charge from anions to cations, so they compare only between sites with like neighbours, and to about 0.03 electron. In our tests such counts followed large changes of a gradient, but not always those of about 10%.", "The remaining notes are on the crystal's structure and ground state.", "Spin–orbit coupling takes the ground state's density of states at the Fermi level from 0.54 to 0.65 per eV per atom."]}, "run_times": {"this_property": ["r²SCAN+rVV10 single point with electric field gradients (4 atoms, 8,788 k-points, 800 eV cutoff): 25 s on 16 vCPUs (AMD EPYC).", "r²SCAN+rVV10 single point with electric field gradients (4 atoms, 3,456 k-points, 800 eV cutoff): 42 s on 4 vCPUs (AMD EPYC).", "r²SCAN+rVV10 single point (4 atoms, 2,048 k-points): 12 s on 4 vCPUs (AMD EPYC).", "Together these used 10 vCPU-minutes."]}}